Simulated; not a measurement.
{"formula": "C4H6O2S2", "space_group": "P-1", "property": "effective masses", "method": {"name": "r²SCAN+rVV10 without spin–orbit coupling or phonons, as the bare bands' conductivity masses, averaged over each edge's carriers at 300 K", "program": "The DFT code and BoltzTraP2 26.3.1"}, "notes": ["A carrier's mass is the harmonic mean over directions.", "The distance to the next band is the least at one k-point, among the states within 0.1 eV of the edge.", "Coordinates of k are in the reciprocal axes of the conventional cell.", "The remaining notes are on the crystal's structure and ground state.", "In a crystal of molecules, the gap in r²SCAN+rVV10 was typically 35 to 45% narrower than by G₀W₀ in our tests."], "caution": "Some of these results are doubtful; see the notes after them.", "structure": {"cell": {"a": 5.173, "b": 5.676, "c": 10.468, "alpha": 84.91, "beta": 90.05, "gamma": 71.25}, "sites": [["C", "2i", 0.0518, 0.2211, 0.1156], ["C", "2i", 0.1043, 0.3863, 0.2109], ["C", "2i", 0.1312, 0.3708, 0.786], ["C", "2i", 0.1574, 0.2479, 0.3455], ["H", "2i", 0.0578, 0.2223, 0.7582], ["H", "2i", 0.2245, 0.356, 0.4119], ["H", "2i", 0.2164, 0.9085, 0.0443], ["H", "2i", 0.2432, 0.3144, 0.8776], ["H", "2i", 0.2907, 0.4273, 0.1821], ["H", "2i", 0.3056, 0.0608, 0.3477], ["O", "2i", 0.1614, 0.7258, 0.9489], ["O", "2i", 0.2594, 0.0164, 0.1077], ["S", "2i", 0.1656, 0.7832, 0.6036], ["S", "2i", 0.3718, 0.4075, 0.6621]], "relaxed_in": "r²SCAN+rVV10", "starting_structure": "a measured one from the Crystallography Open Database"}, "values": {"electron_mass_mₑ": 7.0, "electron_masses_by_direction_mₑ": {"at 13° from [1−10]": 3.2, "at 13° from c": 12, "at 10° from [110]": 36}, "electron_density_of_states_mass_mₑ": 10, "effective_density_of_conduction_states_at_300_K_per_cm3": 8.3e+20, "conduction_bottom_at": "zone-boundary point k = (0, 0, 0.5)", "distance_to_the_next_conduction_band_eV": 0.49, "hole_mass_mₑ": 8.1, "hole_masses_by_direction_mₑ": {"at 11° from [110]": 4.1, "at 7° from [1−10]": 11, "at 7° from the normal to the ab plane": 31}, "hole_density_of_states_mass_mₑ": 7.8, "effective_density_of_valence_states_at_300_K_per_cm3": 5.4e+20, "valence_top_at": "zone-boundary point k = (0, 0.5, 0.5)", "distance_to_the_next_valence_band_eV": 0.05}, "ground_state": {"method": "r²SCAN+rVV10", "program": "dft", "energy_above_hull_meV_per_atom": 133, "magnetic_order": "none"}, "notes_on_the_results": {"notes": ["HSE06 puts the conduction bottom at zone-boundary point k = (0.5, 0.5, 0.5), so the electrons' masses may differ from these.", "The remaining notes are on the crystal's structure and ground state.", "Its volume ends 5% smaller than in the measured structure from which it began. The calculation leaves out thermal and zero-point expansion."], "on_the_method": {"known_error": "We have no test on crystals of molecules or on bands as narrow as its electrons' and holes', whose masses depend strongly on the functional, and whose real carriers often hop as small polarons."}}, "run_times": {"this_property": ["r²SCAN+rVV10 single point with band energies, 4 runs (28 atoms, 32 k-points): from 10 s (bands at 98 k-points) to 19 s (bands at 320 k-points) on 16 vCPUs (AMD EPYC), summing to 56 s.", "BoltzTraP2, band interpolation and Boltzmann transport (28 atoms, 3 bands, 351 irreducible k-points): 4 s on 4 vCPUs (AMD EPYC).", "Together these used 15 vCPU-minutes."]}}